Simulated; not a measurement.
{"formula": "Zr2Fe3Ru", "space_group": "P6_3/mmc", "property": "Bader charges", "method": {"name": "r²SCAN, with Bader's analysis of the density", "program": "our DFT code", "known_error": "In our tests on over 100 crystals, our DFT code's and VASP's mean charges of an element differed by 0.01 e in the median, and by about 0.3 e at most, in perchlorates, where our DFT code's match a calculation with all the electrons."}, "notes": ["A Bader charge is not an oxidation state: in a salt it's usually smaller, and in an alloy it also counts how the atoms share the space.", "Our own script averages the atoms' charges, and gives any maximum of the density on a bond between two like atoms of a non-metal or metalloid to those atoms.", "Electrons between the atoms, as in an electride, count as an atom's unless the density has a maximum there.", "The remaining notes are on the crystal's structure and ground state.", "r²SCAN puts the magnetic metals Cr, Fe and Co too low in energy beside many of their compounds, so one that has been made can seem unstable, most of all where that element is among its competing phases.", "r²SCAN can give a metal moments that are too large, or that the real one lacks, and can choose the wrong order."], "values": {"mean_charges_e": {"Zr": 1.4, "Fe": -0.44, "Ru": -1.48}, "mean_basin_volumes_Å3": {"Zr": 14.3, "Fe": 14.5, "Ru": 20.2}}, "structure": {"cell": {"a": 5.028, "c": 8.423}, "sites": [["Zr", "4f", "1/3", "2/3", 0.0617], ["Fe", "6h", 0.8302, 0.6604, 0.25], ["Ru", "2a", 0, 0, 0]], "relaxed_in": "r²SCAN", "starting_structure": "a calculated one from the Alexandria database"}, "ground_state": {"method": "r²SCAN", "program": "our DFT code", "energy_above_hull_meV_per_atom": 80, "magnetic_order": "ferrimagnetic"}, "run_times": {"this_property": ["Our DFT code, r²SCAN single point with Bader charges (12 atoms, 600 k-points, spin-polarised): 21 s on 16 vCPUs (AMD EPYC)."]}}